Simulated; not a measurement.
{"title": "Ge₂H₆(g) → GeH₃* + GeH₃*, at the two atoms of one dimer (bare Si and bare Si) on otherwise H-covered Si(001)-2×1, with one Ga atom in the nearest like top site that isn't bonded to the site", "sort": "dissociative adsorption", "process": "epitaxy on Si from the vapour, or its doping, pretreatment or contamination", "equation": "Ge₂H₆(g) → GeH₃* + GeH₃*", "surface": "H-covered Si(001)-2×1, with one Ga atom in the nearest like top site that isn't bonded to the site: rows of dimers, eight to a cell. Each dangling bond bears H, except on Ga and at the reacting site. The site is the two atoms of one dimer (Si and Si), which are bare. What it costs to uncover a site isn't counted. In the equation, * marks a group on the surface.", "molecules": ["digermane"], "series": [{"series": "dissociative adsorption, as a guest atom changes (reaction: Ge₂H₆(g) → GeH₃* + GeH₃*; crystal: Si; face: (001)-2×1; cover of the other sites: H; at the two atoms of one dimer (bare Si and bare Si))", "what_changes": "a guest atom", "here": "with one Ga atom in the nearest like top site that isn't bonded to the site"}, {"series": "dissociative adsorption, as the reaction changes (crystal: Si; face: (001)-2×1; cover of the other sites: H; a guest atom: with one Ga atom in the nearest like top site that isn't bonded to the site; at the two atoms of one dimer (bare Si and bare Si))", "what_changes": "the reaction", "here": "Ge₂H₆(g) → GeH₃* + GeH₃*"}], "method": {"slab": "The slab has 7 atomic layers, and was built at the bulk's r²SCAN+rVV10 lattice constants. Its lowest two layers are held, as is the underside's ending of H. The top's reconstruction and cover were chosen, and weren't tested against others. For this record DFT relaxed all but the 64 held atoms of the slab's 157 (GaSi₁₁₁H₄₅), in a periodic cell of 15.37 by 15.37 Å at 90° (2.36 nm²) that is 27.5 Å high.", "dft": "Plane-wave PAW DFT in our DFT code, with a cutoff of 510 eV (around which the plane waves fade out), the single k-point (0.25, 0.25), Gaussian smearing of 0.02 eV and a dipole correction. Each gas is one molecule in a box, at the same cutoff. Structures were converged on r²SCAN+rVV10's own forces, to 0.03 eV/Å unless a doubt says otherwise, by our optimiser, in which a learned potential only chooses the next point. Each energy is then a single point with a search for lower electronic states, magnetic ones included. The values in HSE06-D3(BJ), rev-vdW-DF2, RPBE and ωB97M-V are such single points on r²SCAN+rVV10's structures, and not those methods' own minima or saddles. RPBE has no dispersion term, so can put a state that dispersion binds, as it does a large adsorbed molecule, far too high.", "search": "Paths were searched with the potential PET-MAD (PET-MAD-S 1.6, learned from r²SCAN without spin), with D3(BJ) added. From 2 choices of reacting atoms it relaxed 341 poses with the bonds half made, tried to climb from 24 of them to saddles, and drove the bonds from 30 other starts, and found 9 paths, repeats included. 3 of the lowest paths were then tried in DFT. A path, or another reaction altogether, may exist.", "zero_point_terms": "They are harmonic, from the vibrations of 14 atoms at and around the reacting bonds, with all the others held. Each is for r²SCAN+rVV10's own states, and needn't suit a method whose value is between others.", "warnings": "The optimiser's points go through the program's interface for dynamics, which can warn of a trajectory's energy whenever the search jumps to an unrelated structure. A real change of electronic state at a given structure shows against its single point, and is then listed as a doubt."}, "known_errors": ["This sort of step missed our check against measurements. Against 3 measured activation energies of hydrides' and HCl's sticking on Si(001) and Ge(001), with zero-point terms added and the lowest of our mechanisms for each, r²SCAN+rVV10 was off by 0.33 eV on average (98% of their mean size), and too low in each. On the same structures the error was 0.26 eV (77%) in HSE06-D3(BJ), 0.21 eV (62%) in rev-vdW-DF2, 0.19 eV (57%) in RPBE. An apparent activation energy of sticking is only a rough measure of the saddle's energy from the gas.", "In 94 random steps of this kind, a second search with two to four times the tries found a path more than 0.1 eV lower, or one with no barrier, in 6, where barriers averaged 1.0 eV. Six slower ones hadn't ended, and neither search can find a mechanism that wasn't among its routes.", "On our structures, mostly of non-metals, VASP's single points repeated 133 of r²SCAN+rVV10's barriers to 0.008 eV on average (1% of their mean size), and 159 reaction energies to 0.012 eV (1%). A finer k-mesh moved such values by under 0.01 eV on average (under 1%), and by 0.17 eV at most.", "Energies are electronic ones, extrapolated to no smearing, with no zero-point, thermal or entropy terms and no spin–orbit coupling. They hold for this slab and coverage, and the slab's size wasn't varied for this case."], "reacting_bonds": {"where_the_product's_search_began": "GeH₃ goes to a surface Si atom and GeH₃ to the other", "bonds_to_form": ["Ge158–Si12", "Ge159–Si11"], "bonds_to_break": ["Ge158–Ge159"]}, "outcome": "No path for this step was found, so the barrier is unknown. One search ended thus: “The search hadn't ended after 540 DFT calculations.” The product is the lowest that a separate search with the potential found, relaxed by DFT.", "values": [{"quantity": "barrier", "definition": "No path was found.", "eV": null}, {"quantity": "adsorption energy", "definition": "The energy of the adsorbed complex less that of the reactants apart. It's negative where the gas binds, before it reacts. Only places near the reacting sites were searched.", "eV": {"r²SCAN+rVV10": -0.58, "HSE06-D3(BJ)": -0.79, "rev-vdW-DF2": -0.55, "RPBE": 0.14}, "agreement": "The slab's 3 methods with dispersion agree on the sign, and span 0.24 eV, or 41% of r²SCAN+rVV10's value. RPBE, without dispersion, has the opposite sign to r²SCAN+rVV10.", "zero_point_term_to_add_eV": {"r²SCAN+rVV10": -0.01}}, {"quantity": "reaction energy", "definition": "The energy of the surface after the step less that of the reactants apart. It's negative where the step releases energy.", "eV": {"r²SCAN+rVV10": -2.63, "HSE06-D3(BJ)": -2.85, "rev-vdW-DF2": -2.43, "RPBE": -1.82}, "agreement": "The slab's 3 methods with dispersion agree on the sign, and span 0.42 eV, or 16% of r²SCAN+rVV10's value. RPBE, without dispersion, has the same sign as r²SCAN+rVV10.", "zero_point_term_to_add_eV": {"r²SCAN+rVV10": 0.03}}], "notes": ["The search met a form of the surface 0.06 eV below the one that it began from, and energies count from the lower. A state that doesn't share that form may be too high by about as much.", "HSE06-D3(BJ)'s values are less sure, since the program warned of the surface before the step and the adsorbed complex (dispersion reference change)."], "states": {"about": "All of these are r²SCAN+rVV10's, unless a key names another method. An atom's number is its place in the cell, and a bonded neighbour is any atom within about 1.3 times the sum of the covalent radii, which at a saddle can be a mere contact. Energies count from the surface before the step, with any arriving gas far away. Stiff vibrations are the harmonic ones above 1300 cm⁻¹, of the atoms around the reacting bonds alone. Bader's charges are left out where their basins were doubtful, and on a slab with covalent bonds between like atoms, where their signs can mislead. Löwdin's are on another scale, and are too positive by the electrons that their orbitals miss, as their mean shows. A slab's gap and edges are those of the whole thin slab at its k-points, surface states and underside included, so they aren't the material's own. Those points omit Γ, so they can overstate even the slab's gap, and serve only to compare states. Where a molecule has no bound empty level, its LUMO is a state of its box. The dipole is the whole cell's, and is positive where its positive end is on top.", "in_order": [{"state": "the surface before the step", "is": "a minimum", "bonded_neighbours_Å": {"Si11": "Si23 2.30, Si12 2.31, Si27 2.31", "Si12": "Si11 2.31, Si28 2.38, Si24 2.39"}, "loewdin_charges_e": {"Si11": 0.23, "Si12": -0.15, "mean of all atoms": 0.04}, "gap_eV": {"r²SCAN+rVV10": 1.17, "HSE06-D3(BJ)": 1.56}, "band_edges_from_the_vacuum_eV": {"r²SCAN+rVV10": {"highest_filled": -5.08, "lowest_empty": -3.91}, "HSE06-D3(BJ)": {"highest_filled": -5.26, "lowest_empty": -3.7}}, "dipole_e_Å": 0.2}, {"state": "the arriving gas", "is": "a molecule of Ge₂H₆", "lengths_Å": {"Ge158–Ge159": 2.4}, "stiff_vibrations_per_cm": [2136, 2141, 2145, 2146, 2155, 2156], "bonded_neighbours_Å": {"Ge158": "H165 1.52, H164 1.52, H163 1.52, Ge159 2.40", "Ge159": "H161 1.52, H162 1.52, H160 1.52, Ge158 2.40"}, "loewdin_charges_e": {"Ge158": 0.28, "Ge159": 0.28, "mean of all atoms": 0.04}, "homo_lumo_gap_eV": {"r²SCAN+rVV10": 6.99, "HSE06-D3(BJ)": 7.16}}, {"state": "the adsorbed complex", "is": "a minimum off the path, the lowest that was found with the gas whole, which may lie at another site", "energy_eV": -0.58, "lengths_Å": {"Ge158–Ge159": 2.4, "H164–Ga7": 2.04, "H161–Si11": 1.97}, "stiff_vibrations_per_cm": [1812, 1881, 2127, 2132, 2171, 2179], "bonded_neighbours_Å": {"Ga7": "Si19 2.38, Si23 2.38, Si8 2.43", "Si11": "Si23 2.32, Si27 2.33, Si12 2.35", "Ge158": "H163 1.52, H165 1.53, H164 1.56, Ge159 2.40", "Ge159": "H160 1.52, H162 1.53, H161 1.57, Ge158 2.40", "H161": "Ge159 1.57", "H164": "Ge158 1.56"}, "loewdin_charges_e": {"Ga7": 0.0, "Si11": 0.23, "Ge158": 0.34, "Ge159": 0.36, "H161": -0.06, "H164": -0.04, "mean of all atoms": 0.04}, "gap_eV": {"r²SCAN+rVV10": 1.28, "HSE06-D3(BJ)": 1.69}, "dipole_e_Å": 0.65}, {"state": "the surface after the step", "is": "a minimum", "energy_eV": -2.63, "lengths_Å": {"Ge158–Si12": 2.37, "Ge159–Si11": 2.37, "Ge158–Ge159": 4.12}, "stiff_vibrations_per_cm": [2107, 2116, 2124, 2127, 2131, 2135], "bonded_neighbours_Å": {"Si11": "Si23 2.34, Si27 2.34, Si12 2.41, Ge159 2.37", "Si12": "Si28 2.36, Si24 2.36, Si11 2.41, Ge158 2.37", "Ge158": "H163 1.53, H165 1.53, H164 1.53, Si12 2.37", "Ge159": "H162 1.53, H161 1.53, H160 1.53, Si11 2.37"}, "loewdin_charges_e": {"Si11": 0.06, "Si12": 0.05, "Ge158": 0.24, "Ge159": 0.24, "mean of all atoms": 0.04}, "gap_eV": {"r²SCAN+rVV10": 1.76, "HSE06-D3(BJ)": 2.21}, "band_edges_from_the_vacuum_eV": {"r²SCAN+rVV10": {"highest_filled": -5.29, "lowest_empty": -3.53}, "HSE06-D3(BJ)": {"highest_filled": -5.52, "lowest_empty": -3.31}}, "dipole_e_Å": 0.25}]}, "structures": {"about": "Positions in Å of the reacting groups and the atoms that hold them, with the vacuum along +z. The slab is periodic in its plane, so two bonded atoms may be printed a cell apart. The minima and saddles are r²SCAN+rVV10's.", "the surface before the step": "Si11 8.78 7.73 14.51; Si12 10.98 7.69 15.21; Si23 7.73 5.80 13.79; Si24 11.46 5.82 13.82; Si27 7.79 9.68 13.76; Si28 11.42 9.56 13.80", "the surface after the step": "Si11 8.42 7.74 14.99; Si12 10.83 7.69 14.98; Si23 7.74 5.85 13.78; Si24 11.45 5.76 13.77; Si27 7.81 9.63 13.75; Si28 11.43 9.61 13.76; Ge158 11.68 7.64 17.20; Ge159 7.56 7.71 17.20; H160 7.75 6.32 17.81; H161 8.27 8.73 18.09; H162 6.07 8.03 17.19; H163 11.54 9.00 17.88; H164 10.93 6.61 18.03; H165 13.16 7.26 17.18"}, "run_times": ["relaxations with the learned potential PET-MAD and D3(BJ) (157 atoms): 35 s on 8 vCPUs (Intel Xeon).", "search for the step's paths with the learned potential PET-MAD and D3(BJ), 2 runs (165 atoms): 7,811 to 12,891 s each on 16 vCPUs (AMD EPYC, Intel Xeon).", "r²SCAN+rVV10 relaxation in our DFT code, with the learned potential PET-MAD choosing the steps, 11 runs (157 to 165 atoms): 55 to 213 s each on 16 vCPUs (AMD EPYC, Intel Xeon).", "r²SCAN+rVV10 single point in our DFT code, with a search for lower electronic states, 11 runs (157 to 165 atoms): 146 to 294 s each on 16 vCPUs (AMD EPYC, Intel Xeon).", "r²SCAN+rVV10 relaxation of a molecule in our DFT code, with the learned potential PET-MAD choosing the steps (8 atoms): 21 s on 8 vCPUs (AMD EPYC).", "r²SCAN+rVV10 single point of a molecule in our DFT code, with a search for lower electronic states (8 atoms): 20 s on 8 vCPUs (AMD EPYC).", "r²SCAN+rVV10 search for saddles and their ends in our DFT code, with the learned potential PET-MAD choosing the steps, 2 runs (165 atoms): 2,261 to 9,889 s each on 16 vCPUs (AMD EPYC).", "search for the lowest product with the learned potential PET-MAD and D3(BJ) (165 atoms): 730 s on 16 vCPUs (AMD EPYC).", "rev-vdW-DF2 single point of a molecule in our DFT code, with a search for lower electronic states (8 atoms): 14 s on 8 vCPUs (AMD EPYC).", "RPBE single point of a molecule in our DFT code, with a search for lower electronic states (8 atoms): 6 s on 8 vCPUs (AMD EPYC).", "HSE06-D3(BJ) single point of a molecule in our DFT code, with a search for lower electronic states (8 atoms): 18 s on 8 vCPUs (AMD EPYC).", "rev-vdW-DF2 single point in our DFT code, with a search for lower electronic states, 4 runs (157 to 165 atoms): 87 to 200 s each on 16 vCPUs (AMD EPYC, Intel Xeon).", "RPBE single point in our DFT code, with a search for lower electronic states, 4 runs (157 to 165 atoms): 54 to 93 s each on 16 vCPUs (AMD EPYC).", "HSE06-D3(BJ) single point in our DFT code, with a search for lower electronic states, 2 runs (157 to 165 atoms): 775 to 832 s each on 16 vCPUs (AMD EPYC).", "HSE06-D3(BJ) single point in our DFT code, with a search for lower electronic states, 2 runs (165 atoms): 21 to 22 s each on one H200.", "r²SCAN+rVV10 force constants by finite differences in our DFT code, 4 runs (157 to 165 atoms): 967 to 1,979 s each on 16 vCPUs (AMD EPYC, Intel Xeon).", "r²SCAN+rVV10 force constants by finite differences in our DFT code (8 atoms): 106 s on 8 vCPUs (AMD EPYC).", "ωB97M-V single point in our DFT code, with a search for lower electronic states (165 atoms): 72 s on one H200.", "a run of our DFT code that needed more memory (165 atoms): 1,063 s on 16 vCPUs (Intel Xeon).", "ωB97M-V single point in our DFT code, with a search for lower electronic states (165 atoms): 1,648 s on 32 vCPUs (AMD EPYC)."]}